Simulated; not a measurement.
{"formula": "Rb3Bi2Cl9", "space_group": "P321", "property": "spin–orbit splittings at the band edges", "method": {"name": "r²SCAN with spin–orbit coupling", "program": "dft", "known_error": "In our tests on 11 semiconductors with no atom heavier than tellurium, r²SCAN's split-off energies were typically 5% under the measured ones (in Carrier and Wei, arXiv:cond-mat/0403409), while its gaps are usually too narrow, and its spin splittings have had only one test against measurement (Sakano et al., arXiv:1205.3005)."}, "notes": ["The bands, and so the gap, were made self-consistent with spin–orbit coupling, with no atom moved.", "Coordinates of k are in the reciprocal axes of the conventional cell.", "The remaining notes are on the crystal's structure and ground state.", "Without spin–orbit coupling, the gap in r²SCAN+rVV10 of a compound of Pb, Bi or Po can be far wider than the real one, as it is in PbTe and Bi₂Te₃.", "With spin–orbit coupling a gap in r²SCAN+rVV10 is usually too narrow, so it needn't be nearer the real one than the gap without."], "structure": {"cell": {"a": 7.473, "c": 9.313}, "sites": [["Rb", "1a", 0, 0, 0], ["Rb", "2d", "1/3", "2/3", 0.3509], ["Bi", "2d", "1/3", "2/3", 0.8109], ["Cl", "3e", 0.4438, 0, 0], ["Cl", "6g", 0.1366, 0.8042, 0.6614]], "relaxed_in": "r²SCAN+rVV10", "starting_structure": "a calculated one, made by putting other elements into a structure from the Materials Project or the Crystallography Open Database and relaxing it with the learned potential PET-OMat"}, "values": {"r²SCAN_gap_without_the_coupling_eV": 3.51, "r²SCAN_gap_with_the_coupling_eV": 2.37, "valence_top_at": "Γ", "conduction_bottom_at": "near k = (0, 0, 0.46)", "valence_spin_splitting_meV": 0, "valence_spin_splitting_coefficient_α_eV_Å": "under 0.05", "conduction_spin_splitting_meV": 13, "conduction_spin_splitting_coefficient_α_eV_Å": 0.24}, "ground_state": {"method": "r²SCAN+rVV10", "program": "dft", "energy_above_hull_meV_per_atom": 34, "magnetic_order": "none"}, "notes_on_the_results": {"notes": ["Without the coupling, neither edge is a threefold level that lies clear of the other bands, so no split-off energy is given.", "Spins at the valence edge: the band's two branches lie within 1 meV of each other. Near Γ they have no splitting that is linear in k, or one with a coefficient under 0.05 eV Å. The fit gives about 0.021, which is too small to be resolved here.", "Spins at the conduction edge: the band's two branches lie 13 meV apart. The edge lies 0.028 Å⁻¹ from A, where time reversal makes them meet, and 3.5 meV lower than the band there. Near A they part by 2αk, with a linear coefficient α of 0.24 eV Å along [0 0 1] and 0.16 across it. The spins point towards the point or away from it, in a radial pattern. Their component along any one axis makes up at most 66% of their squared length, with each direction of k weighted by its splitting squared. But the spin–orbit field that splits the branches keeps less to one axis than the spins do, since they follow it more fully along some axes than along others. The field's share, which is the largest α² over the sum of α² along α's three principal axes, is 54%, and counts as the overall share. Rashba's pattern makes up 0% of the spins' squared length, with the same weights.", "The remaining notes are on the crystal's structure and ground state.", "Another structure of this formula, one built by analogy with a form of Rb₃Bi₂Br₉, in space group P2_1/c, lies 20 meV per atom below the crystal."]}, "run_times": {"this_property": ["r²SCAN single point, 2 runs (14 atoms): 12 s (18 k-points) and 23 s (100 k-points) on 4 vCPUs (Intel Xeon).", "r²SCAN single point with band energies, 2 runs (14 atoms, 18 k-points): 20 s (bands at 14 k-points) and 24 s (bands at 24 k-points) on 4 vCPUs (Intel Xeon).", "r²SCAN+SOC single point with band energies (14 atoms, 18 k-points, with a search for the band edges over many further k-points): 52 s on 16 vCPUs (Intel Xeon).", "Together these used 19 vCPU-minutes."]}}